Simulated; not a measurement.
{"formula": "CsNaTe", "space_group": "P4/nmm", "property": "point defect", "of": {"defect": "I on Te's site"}, "method": {"name": "HSE06 supercell at one k-point, with the atoms held where r²SCAN+rVV10 left them after a search in PBEsol, and corrected for its size", "program": "VASP 6.6.1, with our DFT code for the band gap and the permittivities, and pydefect 0.10.1 for the correction"}, "notes": ["Charges from +1 to −1 were calculated, in a supercell of 48 atoms whose images lie 13.6 Å apart. There, at one mean-value k-point, away from Γ, VASP relaxed nine defect structures with PBEsol, and then, with r²SCAN+rVV10, the best at each charge that the defect held. A relaxation stops, often at its first step in the second functional, once it is predicted to gain under 4 meV more in the first or 8 meV in the second, and that gain is counted. One that runs out of steps may have up to 50 meV left. The size correction (after Kumagai and Oba) uses a static permittivity of 7.3 to 7.6 by axis.", "Only the nearest neighbours are listed, so longer bonds may be left out.", "The remaining notes are on the crystal's structure and ground state.", "The gap in r²SCAN+rVV10 is typically 20 to 30% too narrow, by our tests.", "With spin–orbit coupling a gap in r²SCAN+rVV10 is usually too narrow, so it needn't be nearer the real one than the gap without."], "caution": "Some of these results are doubtful; see the notes after them.", "structure": {"origin_choice": 2, "cell": {"a": 5.278, "c": 8.508}, "sites": [["Cs", "2c", 0.25, 0.25, 0.3449], ["Na", "2a", 0.75, 0.25, 0], ["Te", "2c", 0.25, 0.25, 0.7998]], "relaxed_in": "r²SCAN+rVV10", "starting_structure": "a calculated one from the Materials Project"}, "values": {"host_band_gap_eV": 2.9, "stable_charges": [1, 0], "transition_levels": [{"charges": "+1/0", "above_valence_band_eV": 2.84, "below_conduction_band_eV": 0.06, "kind": "shallow donor"}]}, "ground_state": {"method": "r²SCAN+rVV10", "program": "our DFT code", "energy_above_hull_meV_per_atom": 0, "magnetic_order": "none"}, "notes_on_the_results": {"notes": ["VASP then ran HSE06 on two of the defect's structures and on the perfect cell, with the atoms held. Those are the states that were stable in r²SCAN or might become so, and the hybrid hasn't tested any other charge. The valence-band top is the perfect cell's highest level, moved by r²SCAN's step from its k-point to the true top, and the gap of 2.9 eV is HSE06's by our DFT code. These values leave out spin–orbit coupling, which narrows the ground state's gap by 0.25 eV.", "As the Fermi level rises through the gap, the defect's charge goes from +1 to 0. (+1/0) is shallow: no deeper state of its electron was found, and a hydrogen-like model with a calculated band mass of 0.25 free-electron masses binds it by roughly 0.061 eV. No negative state was found to be stable in the gap.", "Counting from the valence-band top, the study from r²SCAN+rVV10's energies, in the same gap, has (+1/0) shallow, about 0.061 eV from the conduction-band bottom by a hydrogen-like model.", "At a charge of +1, it has 4 Na at 3.29 Å and 5 Cs at 4.04 to 4.07 Å, where Te had 4 Na at 3.14 Å and 5 Cs at 3.87 to 3.93 Å.", "In HSE06 some of the charge is in a band at a charge of 0, so that state is left out.", "At a charge of −1 the extra electrons spread widely from each of the search's usual starting structures that settled in PBEsol, whose conduction band lies too low. So three distorted starting structures were relaxed again at a k-point where that band lies 0.47 eV higher. None gave a settled structure with those electrons localised in the gap. A DX centre isn't ruled out.", "These further numbers aren't settled. A state at a charge of 0 isn't counted, since some of the charge is in a band. If it is counted, then by HSE06's own states, at +1 and 0, (+1/0) lies 0.08 eV inside the conduction band. The energy of so spread an electron depends on the cell. At its one k-point, the perfect crystal's lowest empty level lies 0.45 eV above the conduction-band bottom, and the electron gains up to 0.07 eV by exchange with itself.", "A shallow level's depth isn't the hybrid's own, since the model takes its mass and permittivity from the study in r²SCAN. HSE06 often makes so wide a gap too narrow, by a few tenths of an eV or, in the widest, by over 2 eV, so levels may lie further from one edge or both than is given, and one just inside the true gap may be missed.", "The remaining notes are on the crystal's structure and ground state.", "Learned potentials relaxed some other structures of this formula and put them higher, and DFT didn't calculate them, so one may still be lower."], "on_the_method": {"known_error": "Twenty donors' levels were 0.13 eV from measured ones on average, but the eight deeper than 0.1 eV were 0.3 off and the worst 1.2."}}, "run_times": {"this_property": ["Our DFT code, r²SCAN single point, 2 runs (6 atoms): 7 s (36 k-points) and 8 s (150 k-points) on 4 vCPUs (AMD EPYC).", "Our DFT code, r²SCAN single point with band energies, 2 runs (6 atoms, 36 k-points): 8 s (bands at 12 k-points) and 12 s (bands at 46 k-points) on 4 vCPUs (AMD EPYC).", "Our DFT code, HSE06 single point with band energies (6 atoms, 75 k-points, bands at 2 k-points): 43 s on 16 vCPUs (Intel Xeon).", "Our DFT code, r²SCAN single point with band energies (6 atoms, 72 k-points, bands at 4 k-points): 13 s on 4 vCPUs (Intel Xeon).", "Our DFT code, r²SCAN DFPT Γ-point phonons, permittivity and Born charges with their ground state (6 atoms, 64 k-points, further k-points of its own for the field's response): 15 s on 16 vCPUs (AMD EPYC).", "pydefect, finite-size charge corrections, 9 runs: 2 to 4 s each on 4 vCPUs, summing to 32 s.", "Its runs, timed or not, include those on the perfect crystal, and the semilocal search for the defect's structures."]}}